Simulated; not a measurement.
{"formula": "C13H32Br2N2O2", "space_group": "P1", "property": "Bader charges", "method": {"name": "r²SCAN+rVV10, with Bader's analysis of the density", "program": "our DFT code", "known_error": "In our tests on over 100 crystals, our DFT code's and VASP's mean charges of an element differed by 0.01 e in the median, and by about 0.3 e at most, in perchlorates, where our DFT code's match a calculation with all the electrons."}, "notes": ["Sites are numbered by element in the order of the structure's list, and are given only where an element's atoms differ by 0.05 e or more.", "A Bader charge is not an oxidation state: in a salt it's usually smaller, and in an alloy it also counts how the atoms share the space.", "Our own script averages the atoms' charges, and gives any maximum of the density on a bond between two like atoms of a non-metal or metalloid to those atoms.", "The remaining notes are on the crystal's structure and ground state.", "In a crystal of molecules, the gap in r²SCAN+rVV10 was typically 35 to 45% narrower than by G₀W₀ in our tests."], "structure": {"cell": {"a": 6.812, "b": 6.835, "c": 10.617, "alpha": 103.57, "beta": 93.48, "gamma": 111.69}, "sites": [["C", "1a", 0, 0, 0], ["C", "1a", 0.0091, 0.0575, 0.8698], ["C", "1a", 0.0711, 0.7499, 0.2491], ["C", "1a", 0.1502, 0.6167, 0.1408], ["C", "1a", 0.2042, 0.44, 0.3712], ["C", "1a", 0.2268, 0.8111, 0.3752], ["C", "1a", 0.3586, 0.6242, 0.2062], ["C", "1a", 0.5492, 0.8011, 0.578], ["C", "1a", 0.5579, 0.7519, 0.4321], ["C", "1a", 0.6646, 0.0975, 0.8518], ["C", "1a", 0.6876, 0.741, 0.8366], ["C", "1a", 0.7749, 0.9179, 0.6544], ["C", "1a", 0.7914, 0.7935, 0.9781], ["H", "1a", 0.0712, 0.2318, 0.8763], ["H", "1a", 0.0298, 0.4494, 0.1042], ["H", "1a", 0.0499, 0.3734, 0.307], ["H", "1a", 0.0728, 0.8992, 0.2283], ["H", "1a", 0.0966, 0.9803, 0.8078], ["H", "1a", 0.1435, 0.9739, 0.027], ["H", "1a", 0.1542, 0.7994, 0.4631], ["H", "1a", 0.1794, 0.6842, 0.057], ["H", "1a", 0.1789, 0.4658, 0.4731], ["H", "1a", 0.2503, 0.2899, 0.6762], ["H", "1a", 0.2884, 0.3313, 0.3476], ["H", "1a", 0.3516, 0.9746, 0.3932], ["H", "1a", 0.3942, 0.4794, 0.1717], ["H", "1a", 0.4279, 0.2441, 0.6065], ["H", "1a", 0.458, 0.9026, 0.6032], ["H", "1a", 0.469, 0.6489, 0.6036], ["H", "1a", 0.4923, 0.771, 0.202], ["H", "1a", 0.4959, 0.014, 0.8092], ["H", "1a", 0.5137, 0.683, 0.8215], ["H", "1a", 0.6301, 0.6333, 0.4017], ["H", "1a", 0.6462, 0.9011, 0.4045], ["H", "1a", 0.6819, 0.1292, 0.9583], ["H", "1a", 0.6666, 0.31, 0.4366], ["H", "1a", 0.6874, 0.828, 0.0464], ["H", "1a", 0.7372, 0.6265, 0.7705], ["H", "1a", 0.7368, 0.2496, 0.8245], ["H", "1a", 0.8005, 0.4024, 0.5798], ["H", "1a", 0.8211, 0.6536, 0.9926], ["H", "1a", 0.8563, 0.0795, 0.6395], ["H", "1a", 0.8708, 0.8217, 0.6275], ["H", "1a", 0.9079, 0.6502, 0.2577], ["H", "1a", 0.9946, 0.1317, 0.0791], ["O", "1a", 0.3052, 0.1769, 0.6475], ["O", "1a", 0.6568, 0.3508, 0.5301], ["N", "1a", 0.339, 0.6548, 0.35], ["N", "1a", 0.7793, 0.9543, 0.8], ["Br", "1a", 0.0979, 0.5517, 0.7388], ["Br", "1a", 0.6107, 0.205, 0.2136]], "relaxed_in": "r²SCAN+rVV10", "starting_structure": "a measured one from the Crystallography Open Database"}, "values": {"mean_charges_e": {"C": 0.14, "H": 0.13, "O": -1.25, "N": -1.01, "Br": -0.75}, "charges_of_unlike_sites_e": {"C1": 0.0, "C2": 0.22, "C3": 0.0, "C4": 0.0, "C5": 0.21, "C6": 0.23, "C7": 0.21, "C8": 0.01, "C9": 0.26, "C10": 0.21, "C11": 0.21, "C12": 0.26, "C13": 0.01, "H1": 0.08, "H2": 0.02, "H3": 0.09, "H4": 0.03, "H5": 0.09, "H6": 0.05, "H7": 0.08, "H8": 0.05, "H9": 0.08, "H10": 0.58, "H11": 0.08, "H12": 0.07, "H13": 0.09, "H14": 0.62, "H15": 0.06, "H16": 0.05, "H17": 0.08, "H18": 0.09, "H19": 0.09, "H20": 0.07, "H21": 0.06, "H22": 0.09, "H23": 0.59, "H24": 0.03, "H25": 0.08, "H26": 0.08, "H27": 0.59, "H28": 0.03, "H29": 0.08, "H30": 0.07, "H31": 0.04, "H32": 0.01}, "mean_basin_volumes_Å3": {"C": 8.4, "H": 5.5, "O": 20.2, "N": 7.2, "Br": 40.5}}, "ground_state": {"method": "r²SCAN+rVV10", "program": "our DFT code", "energy_above_hull_meV_per_atom": 102, "magnetic_order": "none"}, "notes_on_the_results": {"notes": ["The basins leave out 4% of the cell, where the density is under 0.001 electrons per bohr³.", "The remaining notes are on the crystal's structure and ground state.", "Its volume ends 6% smaller than in the measured structure from which it began. The calculation leaves out thermal and zero-point expansion."]}, "run_times": {"this_property": ["Our DFT code, r²SCAN+rVV10 single point with Bader charges (51 atoms, 90 k-points): 70 s on 16 vCPUs (Intel Xeon)."]}}